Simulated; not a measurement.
{"material": "amorphous SiO₂/largely crystalline HfO₂ with an oxide layer of Ac", "family": "dipole layers between amorphous silica and largely crystalline hafnia", "design": {"dopant": "Ac", "codopant": null, "share": 50}, "added_cations_1e14_per_cm2": {"Ac": 7.26}, "method": "Learned potentials made this structure. NEP89 quenched the two films, and PET-MAD relaxed them, and then, with every mass set to 25 u, melted the middle of the stack at 5000 K, held it at 3200 K for 4.5 ps, cooled it to 1400 K in 9 ps and then to 100 K, and relaxed it. r²SCAN at 500 eV (PAW, Γ point, dipole correction) then relaxed it for up to 12 steps, towards 0.12 eV/Å. Atoms tagged 0 stayed where the potentials put them, and those tagged 2 moved as one body. The undoped stacks' and crystalline oxides' values were calculated beforehand in the DFT code, with the same PAW files. A threshold shift is the vacuum step of a blank, which is the same stack with a layer of HfO₂, less this stack's.", "check_against_measurements": "This method missed its check: for six elements, differences between mean shifts were 0.32 V off, where 0.25 was allowed and predicting no change gives 0.44. That supports a large change's direction, and not its size. The other quantities are unchecked. No measured shift was compared for Ac.", "limits": "There is no silicon channel, gate metal or fixed charge, and the layer was put at the interface by hand. The potentials have no explicit long-range electrostatics. PET-MAD's energies favour large dipoles more than r²SCAN's do, so it probably exaggerates differences between layers. The slab's free faces can set its gap. The melt's height is fixed by an assumed volume for each oxide, which the added thickness mostly repeats.", "note": "This is one small glass. Its step scatters from glass to glass by 0.6 to 1.2 V, depending on the layer, so only the mean of many is a prediction. A state's shares are as the DFT code divides it among the atoms, and another division would give other shares.", "zero_of_the_shifts": "The blank only adds HfO₂ to HfO₂, which should shift nothing, yet its vacuum step lies 0.26 ± 0.05 V from that of the stack with no layer, for an unknown cause. So the zero of these shifts is unsure by about that much, and those from the blank were mostly more negative than the measured ones.", "threshold_shift_of_all_cells_V": {"mean": -0.705, "standard_error": 0.076, "cells": 128, "mean_from_the_stack_with_no_layer": -0.44}, "r2SCAN": {"vacuum_step_hafnia_less_silica_eV": -0.586, "slab_gap_eV": 3.908, "highest_filled_state_shares": {"O": 0.91, "Si": 0.0, "Hf": 0.04, "Ac": 0.05}, "lowest_empty_state_shares": {"O": 0.66, "Si": 0.09, "Hf": 0.03, "Ac": 0.22}, "threshold_shift_V": -0.796, "largest_force_left_eV_per_angstrom": 0.063, "dopants": {"Ac": {"effective_coordination_number": 4.66, "oxygen_bond_angstrom": 2.474, "share_of_its_oxygens_on_Si": 0.6, "share_of_its_oxygens_on_Hf": 0.37}}, "Si_O_Si_bridges": 40, "oxygens_on_one_Si": 15, "O_O_bonds": 0}, "structure_from_the_learned_potentials": {"cell_angstrom": [10.5, 10.5, 30.0], "elements": "O O O O O O O O Si O Si O O O Si O Si O O Si O Si O O Si Si Si O O O Si O O O Si O Si O O O Si O O O O O O O O Si Si Si Si O Si O O O O Si O O Si O Si O Si O O O Si Si Hf O O Hf Hf O O O O Hf O O O O O Hf O Hf O O O O Hf O O Hf O Hf O Hf O O O O O O Hf O O O O Hf Hf Hf O Hf O O Hf O O O Hf O Hf O O O Hf Hf O O Hf O Hf O O O Hf O Hf O O Ac Ac O O Ac Ac O O O O O Ac O O O Ac O Ac Ac", "tags": "00101010110110110010100000011110010101010110100010100010111100111010101121212222121221211112112121121212221122221211212211212212212211211112121111111111111111111111", "positions_angstrom": [[5.346, 7.885, 5.578], [6.791, 5.822, 5.979], [4.292, 9.497, 13.005], [0.037, 2.566, 6.794], [6.038, 6.023, 12.355], [3.437, 4.273, 8.213], [8.489, 5.144, 12.299], [1.665, 0.792, 5.826], [9.337, 8.37, 15.927], [7.672, 0.383, 10.687], [1.586, 2.216, 6.588], [7.3, 5.16, 9.982], [1.504, 9.26, 12.963], [2.336, 8.826, 7.325], [7.624, 9.976, 9.287], [1.726, 3.533, 10.016], [7.77, 0.373, 6.427], [4.191, 5.452, 5.955], [0.717, 5.727, 12.283], [1.474, 7.513, 7.801], [5.049, 0.998, 14.67], [8.383, 5.905, 6.248], [7.542, 0.557, 8.023], [5.347, 9.317, 7.775], [9.937, 8.491, 6.038], [5.214, 8.133, 8.889], [2.143, 9.734, 5.964], [9.683, 6.108, 19.532], [6.753, 10.277, 13.047], [4.124, 7.916, 10.018], [0.196, 9.981, 13.653], [5.153, 6.782, 7.974], [8.458, 3.424, 8.114], [3.827, 4.01, 12.286], [2.932, 2.97, 9.028], [2.95, 9.244, 15.233], [5.375, 6.476, 6.377], [4.828, 1.417, 12.082], [8.534, 5.994, 7.874], [3.178, 7.182, 13.317], [9.028, 3.075, 6.616], [8.49, 1.732, 12.91], [9.824, 4.53, 10.12], [8.937, 9.77, 6.128], [9.505, 7.233, 10.95], [9.098, 7.178, 5.502], [3.725, 9.862, 5.522], [1.899, 6.135, 7.021], [9.067, 9.373, 9.107], [8.52, 4.809, 8.984], [5.162, 0.362, 13.24], [2.922, 4.879, 6.782], [5.168, 9.394, 6.146], [10.449, 7.977, 7.493], [9.931, 2.343, 13.42], [0.84, 8.941, 5.259], [6.605, 8.72, 9.635], [10.483, 1.502, 10.146], [9.374, 9.824, 12.583], [0.282, 2.971, 10.578], [6.382, 10.398, 5.713], [2.355, 1.893, 7.975], [2.99, 8.746, 13.73], [4.179, 2.643, 9.997], [8.063, 0.341, 12.225], [8.192, 1.866, 5.919], [4.75, 2.928, 11.52], [2.261, 3.598, 5.991], [1.539, 7.292, 9.385], [8.988, 4.465, 5.764], [9.819, 5.799, 11.517], [6.989, 4.977, 11.584], [3.929, 2.401, 24.315], [9.815, 0.281, 17.578], [2.64, 4.154, 24.685], [7.936, 9.434, 20.649], [1.264, 4.153, 23.216], [0.141, 9.404, 22.919], [7.921, 5.896, 22.725], [7.916, 9.398, 22.724], [9.646, 8.903, 19.753], [3.926, 9.401, 24.316], [10.212, 7.658, 17.09], [5.394, 5.902, 22.918], [5.08, 7.651, 24.737], [6.802, 5.675, 18.955], [2.667, 9.402, 22.733], [5.566, 4.012, 19.295], [9.81, 2.364, 19.242], [0.209, 4.171, 19.457], [4.352, 5.141, 18.033], [7.885, 7.65, 24.677], [9.207, 0.582, 20.879], [1.812, 5.893, 18.977], [1.263, 7.654, 23.217], [7.116, 7.597, 21.055], [2.635, 0.652, 24.687], [2.976, 9.38, 20.43], [0.398, 4.421, 17.363], [3.931, 5.901, 24.313], [1.537, 0.762, 20.878], [6.515, 4.153, 23.21], [4.046, 0.601, 20.799], [10.326, 7.654, 24.741], [5.082, 4.152, 24.738], [2.637, 7.654, 24.689], [4.37, 2.34, 18.982], [1.509, 4.166, 21.082], [9.174, 9.401, 24.308], [2.671, 5.905, 22.732], [0.144, 2.404, 22.919], [5.39, 9.404, 22.921], [1.559, 9.386, 18.953], [9.176, 2.403, 24.309], [5.534, 0.626, 19.3], [0.054, 0.352, 19.4], [5.077, 0.653, 24.74], [2.94, 2.396, 20.575], [7.884, 0.654, 24.673], [10.324, 0.652, 24.737], [2.536, 4.354, 17.445], [9.22, 4.12, 20.903], [7.887, 4.155, 24.686], [5.773, 0.731, 17.239], [6.507, 0.653, 23.208], [7.918, 2.41, 22.725], [0.47, 7.584, 19.018], [0.147, 5.904, 22.924], [10.329, 4.151, 24.739], [1.905, 2.934, 18.881], [1.261, 0.653, 23.215], [9.176, 5.9, 24.311], [6.989, 2.417, 18.986], [4.062, 7.549, 20.232], [6.51, 7.653, 23.207], [4.144, 9.695, 18.684], [2.922, 5.969, 20.681], [1.533, 7.634, 20.989], [0.135, 3.145, 12.194], [2.669, 2.399, 22.734], [7.984, 5.771, 20.602], [5.392, 2.404, 22.92], [8.234, 2.368, 20.631], [6.714, 4.108, 21.048], [9.665, 3.175, 14.739], [6.843, 7.746, 13.906], [4.22, 5.048, 14.625], [2.34, 5.631, 15.832], [4.069, 4.256, 20.665], [7.968, 1.086, 16.643], [0.077, 5.352, 15.234], [6.729, 0.681, 21.047], [0.421, 1.069, 13.772], [3.321, 3.151, 16.077], [6.857, 9.506, 18.989], [5.6, 6.815, 15.536], [5.482, 7.579, 18.05], [6.29, 3.499, 11.626], [10.348, 9.341, 15.059], [7.913, 9.136, 16.077], [0.312, 9.22, 10.325], [8.956, 7.142, 14.875], [3.538, 0.738, 16.513], [2.96, 6.159, 11.064]]}, "structure_after_r2SCAN": {"cell_angstrom": [10.5, 10.5, 30.0], "elements": "O O O O O O O O Si O Si O O O Si O Si O O Si O Si O O Si Si Si O O O Si O O O Si O Si O O O Si O O O O O O O O Si Si Si Si O Si O O O O Si O O Si O Si O Si O O O Si Si Hf O O Hf Hf O O O O Hf O O O O O Hf O Hf O O O O Hf O O Hf O Hf O Hf O O O O O O Hf O O O O Hf Hf Hf O Hf O O Hf O O O Hf O Hf O O O Hf Hf O O Hf O Hf O O O Hf O Hf O O Ac Ac O O Ac Ac O O O O O Ac O O O Ac O Ac Ac", "tags": "00101010110110110010100000011110010101010110100010100010111100111010101121212222121221211112112121121212221122221211212211212212212211211112121111111111111111111111", "positions_angstrom": [[5.346, 7.885, 5.578], [6.791, 5.822, 5.979], [4.3, 9.395, 12.95], [0.037, 2.566, 6.794], [5.903, 5.875, 12.21], [3.437, 4.273, 8.213], [8.424, 5.091, 12.246], [1.665, 0.792, 5.826], [9.252, 8.334, 15.717], [7.688, 0.344, 10.643], [1.586, 2.216, 6.588], [7.258, 5.097, 9.929], [1.497, 9.185, 12.872], [2.336, 8.826, 7.325], [7.628, 9.945, 9.258], [1.733, 3.538, 10.011], [7.77, 0.373, 6.427], [4.191, 5.452, 5.955], [0.643, 5.693, 12.276], [1.474, 7.513, 7.801], [4.947, 1.027, 14.509], [8.383, 5.905, 6.248], [7.542, 0.557, 8.023], [5.347, 9.317, 7.775], [9.937, 8.491, 6.038], [5.214, 8.133, 8.889], [2.143, 9.734, 5.964], [9.576, 6.012, 19.345], [6.738, 10.236, 12.994], [4.124, 7.921, 10.01], [0.195, 9.923, 13.558], [5.153, 6.782, 7.974], [8.458, 3.424, 8.114], [3.817, 3.838, 12.198], [2.932, 2.97, 9.028], [2.902, 9.104, 15.149], [5.375, 6.476, 6.377], [4.825, 1.247, 11.891], [8.534, 5.994, 7.874], [3.18, 7.098, 13.219], [9.028, 3.075, 6.616], [8.489, 1.667, 12.846], [9.816, 4.521, 10.089], [8.937, 9.77, 6.128], [9.431, 7.192, 10.887], [9.098, 7.178, 5.502], [3.725, 9.862, 5.522], [1.899, 6.135, 7.021], [9.041, 9.316, 9.006], [8.52, 4.809, 8.984], [5.133, 0.292, 13.141], [2.922, 4.879, 6.782], [5.168, 9.394, 6.146], [10.449, 7.977, 7.493], [9.926, 2.272, 13.355], [0.84, 8.941, 5.259], [6.608, 8.697, 9.618], [10.47, 1.522, 10.047], [9.37, 9.765, 12.5], [0.269, 2.972, 10.535], [6.382, 10.398, 5.713], [2.355, 1.893, 7.975], [2.975, 8.643, 13.643], [4.211, 2.575, 9.898], [8.057, 0.278, 12.181], [8.192, 1.866, 5.919], [4.768, 2.792, 11.435], [2.261, 3.598, 5.991], [1.548, 7.273, 9.374], [8.988, 4.465, 5.764], [9.762, 5.786, 11.494], [6.939, 4.866, 11.52], [3.82, 2.286, 24.091], [9.719, 0.114, 17.402], [2.53, 4.04, 24.461], [7.831, 9.319, 20.421], [1.154, 4.038, 22.991], [0.032, 9.289, 22.694], [7.812, 5.782, 22.5], [7.806, 9.284, 22.5], [9.549, 8.779, 19.575], [3.816, 9.286, 24.092], [10.062, 7.556, 16.89], [5.285, 5.788, 22.693], [4.97, 7.537, 24.512], [6.714, 5.53, 18.738], [2.558, 9.287, 22.508], [5.437, 3.907, 19.086], [9.686, 2.242, 19.029], [0.082, 4.048, 19.235], [4.248, 5.035, 17.831], [7.776, 7.535, 24.452], [9.078, 0.47, 20.661], [1.708, 5.81, 18.772], [1.153, 7.54, 22.993], [7.006, 7.485, 20.826], [2.525, 0.537, 24.463], [2.866, 9.264, 20.223], [0.284, 4.356, 17.189], [3.822, 5.786, 24.089], [1.42, 0.652, 20.69], [6.405, 4.038, 22.986], [3.926, 0.488, 20.615], [10.217, 7.539, 24.516], [4.972, 4.037, 24.514], [2.528, 7.54, 24.464], [4.259, 2.223, 18.812], [1.386, 4.058, 20.868], [9.065, 9.286, 24.084], [2.562, 5.79, 22.508], [0.034, 2.289, 22.695], [5.281, 9.289, 22.696], [1.45, 9.273, 18.745], [9.066, 2.288, 24.084], [5.414, 0.503, 19.099], [-0.058, 0.233, 19.198], [4.968, 0.538, 24.516], [2.822, 2.287, 20.359], [7.775, 0.54, 24.449], [10.215, 0.538, 24.513], [2.392, 4.29, 17.247], [9.089, 4.007, 20.674], [7.778, 4.04, 24.462], [5.628, 0.638, 17.065], [6.398, 0.539, 22.984], [7.808, 2.296, 22.501], [0.351, 7.476, 18.787], [0.037, 5.79, 22.7], [10.219, 4.036, 24.515], [1.784, 2.804, 18.673], [1.151, 0.538, 22.991], [9.066, 5.786, 24.087], [6.875, 2.321, 18.758], [3.951, 7.445, 20.069], [6.4, 7.538, 22.983], [4.036, 9.575, 18.509], [2.808, 5.874, 20.466], [1.416, 7.52, 20.792], [0.113, 3.117, 12.145], [2.56, 2.285, 22.509], [7.868, 5.658, 20.374], [5.282, 2.289, 22.695], [8.109, 2.256, 20.399], [6.59, 3.99, 20.84], [9.623, 3.074, 14.675], [6.756, 7.694, 13.699], [4.216, 4.894, 14.539], [2.26, 5.545, 15.659], [3.95, 4.16, 20.464], [7.851, 1.008, 16.483], [-0.008, 5.334, 14.998], [6.609, 0.57, 20.842], [0.455, 1.012, 13.62], [3.21, 3.069, 15.93], [6.785, 9.443, 18.759], [5.608, 6.676, 15.405], [5.408, 7.478, 17.821], [6.311, 3.356, 11.55], [10.317, 9.358, 14.98], [7.812, 9.06, 15.844], [0.293, 9.231, 10.266], [8.949, 7.17, 14.582], [3.388, 0.676, 16.375], [2.998, 6.067, 11.033]]}, "run_times": ["melt and quench of 2 cells with the learned potential PET-MAD, 64 runs (164 atoms): 2,915 to 5,634 s each on 4 vCPUs (AMD EPYC, Intel Xeon).", "r²SCAN relaxation, 128 runs (164 atoms): 361 to 2,056 s each on 16 vCPUs (AMD EPYC, Intel Xeon).", "HSE06 single point, 4 runs (164 atoms): 862 to 1,192 s each on 16 vCPUs (AMD EPYC)."]}